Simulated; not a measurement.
{"material": "amorphous SiO₂/largely crystalline HfO₂ with an oxide layer of 50% Ra and 50% Zr", "family": "dipole layers between amorphous silica and largely crystalline hafnia", "design": {"dopant": "Zr", "codopant": "Ra", "share": 50}, "added_cations_1e14_per_cm2": {"Ra": 3.63, "Zr": 3.63}, "method": "Learned potentials made this structure. NEP89 quenched the two films, and PET-MAD relaxed them, and then, with every mass set to 25 u, melted the middle of the stack at 5000 K, held it at 3200 K for 4.5 ps, cooled it to 1400 K in 9 ps and then to 100 K, and relaxed it. r²SCAN at 500 eV (PAW, Γ point, dipole correction) then relaxed it for up to 12 steps, towards 0.12 eV/Å. Atoms tagged 0 stayed where the potentials put them, and those tagged 2 moved as one body. The undoped stacks' and crystalline oxides' values were calculated beforehand in the DFT code, with the same PAW files. A threshold shift is the vacuum step of a blank, which is the same stack with a layer of HfO₂, less this stack's.", "check_against_measurements": "This method missed its check: for six elements, differences between mean shifts were 0.32 V off, where 0.25 was allowed and predicting no change gives 0.44. That supports a large change's direction, and not its size. The other quantities are unchecked. No measured shift was compared for Ra. No measured shift was compared for Zr.", "limits": "There is no silicon channel, gate metal or fixed charge, and the layer was put at the interface by hand. The potentials have no explicit long-range electrostatics. PET-MAD's energies favour large dipoles more than r²SCAN's do, so it probably exaggerates differences between layers. The slab's free faces can set its gap. The melt's height is fixed by an assumed volume for each oxide, which the added thickness mostly repeats.", "note": "This is one small glass. Its step scatters from glass to glass by 0.6 to 1.2 V, depending on the layer, so only the mean of many is a prediction. A state's shares are as the DFT code divides it among the atoms, and another division would give other shares.", "zero_of_the_shifts": "The blank only adds HfO₂ to HfO₂, which should shift nothing, yet its vacuum step lies 0.26 ± 0.05 V from that of the stack with no layer, for an unknown cause. So the zero of these shifts is unsure by about that much, and those from the blank were mostly more negative than the measured ones.", "threshold_shift_of_all_cells_V": {"mean": -0.737, "standard_error": 0.071, "cells": 128, "mean_from_the_stack_with_no_layer": -0.472}, "r2SCAN": {"vacuum_step_hafnia_less_silica_eV": 0.108, "slab_gap_eV": 4.282, "highest_filled_state_shares": {"Si": 0.0, "O": 0.94, "Hf": 0.06, "Ra": 0.0, "Zr": 0.0}, "lowest_empty_state_shares": {"Si": 0.02, "O": 0.44, "Hf": 0.11, "Ra": 0.04, "Zr": 0.38}, "threshold_shift_V": -0.505, "largest_force_left_eV_per_angstrom": 0.116, "dopants": {"Ra": {"effective_coordination_number": 7.85, "oxygen_bond_angstrom": 2.882, "share_of_its_oxygens_on_Si": 0.38, "share_of_its_oxygens_on_Hf": 0.76}, "Zr": {"effective_coordination_number": 5.08, "oxygen_bond_angstrom": 2.075, "share_of_its_oxygens_on_Si": 0.42, "share_of_its_oxygens_on_Hf": 0.47}}, "Si_O_Si_bridges": 41, "oxygens_on_one_Si": 14, "O_O_bonds": 0}, "structure_from_the_learned_potentials": {"cell_angstrom": [10.5, 10.5, 31.0], "elements": "Si O O Si Si Si Si O O Si Si O Si O O O O O O Si O O Si O O O O Si O Si O Si O O O O O O Si O O O Si O Si O Si Si O Si O Si Si O O Si O O O O O O O Si O Si O O O O O O O O O O Hf O O O O O O Hf Hf O Hf Hf Hf Hf O Hf O O Hf Hf Hf O O O O O O Hf Hf O O O O O O O Hf O O Hf O O O O O Hf O Hf O O O O O O O Hf O Hf O Hf Hf O O O Hf O Hf Hf O O O O Ra Zr O O Zr Ra O Ra Zr O O Ra O O Zr O", "tags": "11100111110010101000110110011010100010101011100001110010100110110111010111121121121111111211121121112122112111212211122121112212122112112111221111111111111111111111", "positions_angstrom": [[1.703, 3.104, 10.741], [4.575, 4.421, 11.276], [3.467, 8.309, 12.013], [3.596, 3.694, 6.812], [5.059, 10.08, 8.632], [8.438, 4.812, 12.132], [3.051, 5.807, 16.645], [0.766, 1.886, 11.295], [1.456, 4.491, 11.524], [1.869, 8.347, 11.769], [6.963, 6.134, 8.399], [6.933, 4.547, 8.69], [0.297, 0.304, 11.147], [4.485, 0.013, 5.421], [5.581, 4.962, 13.79], [4.47, 0.942, 7.935], [2.337, 0.566, 13.159], [0.477, 1.61, 8.078], [4.698, 9.013, 7.484], [1.615, 8.083, 7.27], [3.13, 4.409, 13.62], [10.249, 5.793, 9.533], [4.222, 6.594, 6.764], [9.812, 5.655, 12.027], [8.149, 3.733, 10.931], [10.227, 4.294, 7.421], [6.672, 10.283, 8.798], [4.746, 9.248, 11.612], [4.806, 2.493, 13.287], [5.058, 1.201, 6.418], [8.496, 4.053, 13.556], [3.952, 9.093, 6.02], [9.878, 0.093, 9.865], [4.401, 7.62, 5.484], [2.312, 8.982, 6.061], [0.42, 6.954, 7.198], [1.437, 7.045, 10.939], [8.428, 6.353, 7.696], [4.405, 3.379, 9.95], [5.656, 6.439, 7.507], [1.475, 9.71, 10.988], [4.059, 3.789, 8.359], [4.548, 4.036, 12.894], [3.185, 2.475, 10.561], [7.276, 3.271, 9.623], [4.502, 2.638, 5.968], [7.608, 0.792, 7.899], [0.862, 3.185, 7.896], [8.03, 2.126, 8.77], [7.316, 7.393, 11.25], [4.707, 5.782, 16.705], [0.525, 5.722, 10.956], [9.959, 5.845, 7.937], [2.048, 3.235, 6.795], [8.62, 8.193, 11.742], [10.395, 0.1, 8.332], [7.043, 7.092, 9.693], [1.39, 3.783, 9.322], [3.802, 5.15, 6.163], [4.495, 9.803, 10.117], [4.997, 10.205, 12.882], [8.996, 0.065, 7.47], [2.308, 4.44, 16.119], [2.15, 3.684, 14.675], [0.916, 9.347, 8.071], [9.125, 3.599, 15.007], [5.832, 2.617, 9.991], [5.984, 8.202, 11.708], [6.688, 1.162, 6.583], [0.725, 3.444, 13.967], [2.917, 7.122, 7.679], [7.291, 5.964, 12.056], [4.759, 0.029, 19.237], [1.205, 3.692, 20.994], [1.461, 0.944, 21.315], [6.653, 0.26, 25.579], [1.52, 8.519, 15.208], [7.05, 2.219, 18.586], [8.583, 6.037, 23.939], [9.629, 0.209, 18.173], [6.409, 3.44, 21.071], [9.847, 3.996, 23.197], [3.57, 5.038, 20.755], [9.298, 6.405, 16.683], [3.582, 9.683, 17.461], [4.784, 0.63, 16.538], [6.144, 4.598, 15.642], [5.514, 5.247, 20.921], [0.089, 2.404, 22.069], [5.181, 5.837, 24.448], [3.786, 10.323, 21.686], [5.503, 2.284, 22.717], [7.73, 3.484, 15.89], [3.493, 9.428, 24.407], [7.984, 3.784, 19.708], [10.217, 5.875, 22.557], [7.52, 7.615, 23.233], [3.883, 2.405, 21.509], [2.848, 8.598, 19.432], [10.228, 9.371, 20.599], [6.565, 4.838, 25.422], [10.13, 7.633, 18.12], [0.285, 7.538, 23.703], [5.413, 9.879, 24.388], [4.634, 8.79, 20.773], [4.871, 6.97, 19.764], [7.327, 2.703, 23.489], [6.111, 6.077, 22.637], [6.426, 5.082, 19.081], [3.316, 7.641, 21.897], [1.905, 2.5, 23.323], [9.255, 2.412, 20.501], [2.657, 0.572, 23.151], [5.979, 7.907, 24.559], [0.175, 10.116, 14.964], [9.22, 6.875, 19.824], [7.272, 6.306, 16.383], [6.298, 0.292, 22.771], [4.539, 4.124, 23.425], [2.073, 0.507, 18.472], [3.426, 6.568, 24.951], [2.712, 4.016, 22.366], [5.043, 3.204, 16.318], [3.131, 1.098, 20.137], [8.462, 9.294, 23.85], [9.806, 0.828, 23.294], [1.719, 8.86, 17.143], [8.818, 2.424, 25.528], [8.693, 5.252, 20.991], [1.754, 5.663, 22.916], [4.373, 1.314, 23.975], [2.535, 6.685, 20.029], [9.017, 7.6, 21.819], [8.095, 0.953, 24.409], [5.119, 8.426, 17.272], [10.128, 9.278, 22.664], [8.219, 4.08, 24.624], [2.451, 5.948, 18.145], [0.633, 6.561, 20.597], [9.137, 5.182, 18.482], [2.376, 7.696, 23.706], [1.372, 9.627, 23.455], [5.174, 2.071, 17.875], [6.086, 6.903, 18.101], [10.061, 7.551, 15.213], [2.447, 2.126, 15.145], [6.343, 8.497, 21.661], [7.594, 7.819, 18.975], [7.948, 0.394, 16.26], [0.539, 9.55, 18.722], [9.944, 4.733, 15.848], [9.586, 2.048, 15.161], [3.931, 0.888, 14.215], [7.768, 0.104, 20.268], [7.748, 9.048, 14.448], [5.356, 7.832, 14.453], [0.67, 1.319, 13.937], [1.078, 8.263, 13.171], [3.61, 2.632, 18.874], [0.928, 3.225, 18.261], [2.683, 6.884, 15.514], [3.303, 9.573, 15.27], [9.388, 8.793, 13.526], [9.969, 0.152, 12.539]]}, "structure_after_r2SCAN": {"cell_angstrom": [10.5, 10.5, 31.0], "elements": "Si O O Si Si Si Si O O Si Si O Si O O O O O O Si O O Si O O O O Si O Si O Si O O O O O O Si O O O Si O Si O Si Si O Si O Si Si O O Si O O O O O O O Si O Si O O O O O O O O O O Hf O O O O O O Hf Hf O Hf Hf Hf Hf O Hf O O Hf Hf Hf O O O O O O Hf Hf O O O O O O O Hf O O Hf O O O O O Hf O Hf O O O O O O O Hf O Hf O Hf Hf O O O Hf O Hf Hf O O O O Ra Zr O O Zr Ra O Ra Zr O O Ra O O Zr O", "tags": "11100111110010101000110110011010100010101011100001110010100110110111010111121121121111111211121121112122112111212211122121112212122112112111221111111111111111111111", "positions_angstrom": [[1.664, 3.135, 10.75], [4.5, 4.428, 11.29], [3.292, 8.344, 12.026], [3.596, 3.694, 6.812], [5.059, 10.08, 8.632], [8.346, 4.827, 12.113], [2.704, 5.91, 16.649], [0.666, 1.958, 11.244], [1.412, 4.537, 11.51], [1.689, 8.41, 11.806], [6.963, 6.134, 8.399], [6.933, 4.547, 8.69], [0.187, 0.383, 11.158], [4.485, 0.013, 5.421], [5.429, 5.024, 13.817], [4.47, 0.942, 7.935], [2.077, 0.67, 13.153], [0.477, 1.61, 8.078], [4.698, 9.013, 7.484], [1.615, 8.083, 7.27], [2.99, 4.456, 13.613], [10.216, 5.783, 9.527], [4.222, 6.594, 6.764], [9.716, 5.669, 12.004], [8.114, 3.721, 10.925], [10.227, 4.294, 7.421], [6.672, 10.283, 8.798], [4.59, 9.255, 11.62], [4.651, 2.523, 13.32], [5.058, 1.201, 6.418], [8.382, 4.064, 13.529], [3.952, 9.093, 6.02], [9.824, 0.117, 9.841], [4.401, 7.62, 5.484], [2.312, 8.982, 6.061], [0.42, 6.954, 7.198], [1.307, 7.105, 10.953], [8.428, 6.353, 7.696], [4.367, 3.385, 9.97], [5.656, 6.439, 7.507], [1.358, 9.779, 11.009], [4.059, 3.789, 8.359], [4.425, 4.068, 12.923], [3.14, 2.479, 10.571], [7.251, 3.265, 9.62], [4.502, 2.638, 5.968], [7.608, 0.792, 7.899], [0.862, 3.185, 7.896], [8.03, 2.126, 8.77], [7.151, 7.397, 11.277], [4.354, 5.897, 16.696], [0.448, 5.752, 10.971], [9.959, 5.845, 7.937], [2.048, 3.235, 6.795], [8.419, 8.242, 11.776], [10.395, 0.1, 8.332], [6.973, 7.096, 9.694], [1.39, 3.783, 9.322], [3.802, 5.15, 6.163], [4.448, 9.789, 10.095], [4.758, 10.259, 12.865], [8.996, 0.065, 7.47], [2.058, 4.511, 16.102], [1.96, 3.775, 14.651], [0.916, 9.347, 8.071], [8.954, 3.767, 15.034], [5.799, 2.627, 9.995], [5.792, 8.164, 11.737], [6.688, 1.162, 6.583], [0.542, 3.572, 13.917], [2.917, 7.122, 7.679], [7.175, 5.946, 12.029], [4.264, 0.234, 19.223], [0.724, 3.821, 20.968], [0.946, 1.084, 21.3], [6.142, 0.421, 25.564], [1.16, 8.606, 15.212], [6.586, 2.385, 18.558], [8.072, 6.198, 23.924], [9.173, 0.356, 18.125], [5.916, 3.595, 21.052], [9.336, 4.157, 23.182], [3.091, 5.219, 20.775], [8.928, 6.551, 16.693], [3.132, 9.833, 17.449], [4.382, 0.755, 16.508], [5.87, 4.728, 15.709], [5.036, 5.408, 20.907], [-0.42, 2.563, 22.041], [4.67, 5.998, 24.433], [3.267, 10.496, 21.656], [4.997, 2.449, 22.704], [7.519, 3.678, 15.861], [2.983, 9.589, 24.392], [7.517, 3.938, 19.707], [9.707, 6.035, 22.561], [7.009, 7.776, 23.217], [3.379, 2.567, 21.499], [2.393, 8.742, 19.41], [9.727, 9.464, 20.558], [6.055, 4.999, 25.407], [9.701, 7.775, 18.108], [-0.225, 7.698, 23.688], [4.902, 10.04, 24.373], [4.128, 8.96, 20.765], [4.414, 7.126, 19.774], [6.816, 2.864, 23.474], [5.612, 6.227, 22.624], [5.958, 5.232, 19.063], [2.816, 7.811, 21.881], [1.394, 2.661, 23.308], [8.747, 2.558, 20.496], [2.147, 0.732, 23.136], [5.468, 8.068, 24.544], [-0.15, 10.247, 14.92], [8.776, 7.044, 19.829], [6.908, 6.502, 16.41], [5.788, 0.453, 22.756], [4.028, 4.284, 23.41], [1.593, 0.657, 18.459], [2.916, 6.729, 24.935], [2.202, 4.18, 22.355], [4.782, 3.303, 16.302], [2.619, 1.289, 20.122], [7.951, 9.455, 23.835], [9.295, 0.989, 23.279], [1.272, 9.018, 17.126], [8.307, 2.585, 25.513], [8.196, 5.423, 20.979], [1.243, 5.824, 22.901], [3.863, 1.475, 23.96], [2.067, 6.828, 20.004], [8.509, 7.749, 21.816], [7.585, 1.113, 24.394], [4.621, 8.54, 17.328], [9.62, 9.442, 22.65], [7.709, 4.24, 24.608], [2.053, 6.073, 18.124], [0.169, 6.714, 20.595], [8.681, 5.335, 18.462], [1.866, 7.856, 23.691], [0.861, 9.788, 23.44], [4.716, 2.189, 17.886], [5.655, 7.056, 18.128], [9.68, 7.691, 15.186], [2.218, 2.212, 15.114], [5.824, 8.652, 21.662], [7.142, 7.987, 19.006], [7.549, 0.759, 16.176], [0.066, 9.721, 18.702], [9.734, 4.938, 15.851], [9.487, 2.261, 15.316], [3.679, 0.931, 14.22], [7.269, 0.213, 20.18], [7.419, 9.29, 14.403], [4.992, 7.925, 14.526], [0.426, 1.445, 13.962], [0.838, 8.361, 13.165], [3.139, 2.798, 18.835], [0.456, 3.315, 18.118], [2.314, 6.984, 15.522], [2.929, 9.667, 15.262], [9.069, 8.981, 13.565], [9.776, 0.293, 12.494]]}, "run_times": ["melt and quench of 2 cells with the learned potential PET-MAD, 64 runs (164 atoms): 1,951 to 5,797 s each on 4 vCPUs (AMD EPYC, Intel Xeon).", "r²SCAN relaxation, 128 runs (164 atoms): 260 to 1,866 s each on 16 vCPUs (AMD EPYC, Intel Xeon).", "HSE06 single point, 4 runs (164 atoms): 632 to 1,075 s each on 16 vCPUs (AMD EPYC, Intel Xeon)."]}